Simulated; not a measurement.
{"formula": "Pb4Zr3TiO12", "space_group": "P1", "property": "point defect", "of": {"defect": "Pb vacancy", "site": ["Pb", "1a", 0.2376, 0.5019, 0.7444]}, "method": {"name": "DD-RSH-CAM supercell at one k-point, with the atoms held where r²SCAN left them after a search in PBEsol, and corrected for its size", "program": "VASP 6.6.1, with our DFT code for the band gap and the permittivities, and pydefect 0.10.1 for the correction", "known_error": "This sort of defect wasn't checked systematically, but donors' levels deeper than 0.1 eV were 0.4 eV from measured ones on average, and anion vacancies' 0.2 eV."}, "notes": ["The remaining notes are on the crystal's structure and ground state.", "In a wide-gap oxide of Ti, V, Nb, Ta, Mo or W, the gap in r²SCAN is typically 0 to 15% below the measured edge of absorption, by our tests.", "With spin–orbit coupling a gap in r²SCAN is usually too narrow, so it needn't be nearer the real one than the gap without."], "caution": "Some of these results are doubtful; see the notes after them.", "structure": {"cell": {"a": 5.81, "b": 5.876, "c": 10.075, "alpha": 73.4, "beta": 90.15, "gamma": 60.12}, "sites": [["Pb", "1a", 0, 0, 0], ["Pb", "1a", 0.2376, 0.5019, 0.7444], ["Pb", "1a", 0.4798, 0.0087, 0.476], ["Pb", "1a", 0.7277, 0.5178, 0.2364], ["Zr", "1a", 0.1369, 0.6946, 0.3721], ["Zr", "1a", 0.6442, 0.6903, 0.8777], ["Zr", "1a", 0.892, 0.1885, 0.6255], ["Ti", "1a", 0.3901, 0.1994, 0.1219], ["O", "1a", 0.0122, 0.8871, 0.5159], ["O", "1a", 0.0321, 0.3847, 0.0228], ["O", "1a", 0.0361, 0.3901, 0.4848], ["O", "1a", 0.2971, 0.8864, 0.7402], ["O", "1a", 0.3059, 0.9024, 0.2602], ["O", "1a", 0.3111, 0.3876, 0.2541], ["O", "1a", 0.5038, 0.9061, 0.0148], ["O", "1a", 0.5144, 0.39, 0.5116], ["O", "1a", 0.5263, 0.3901, -0.0004], ["O", "1a", 0.7748, 0.9036, 0.2382], ["O", "1a", 0.8227, 0.8853, 0.7706], ["O", "1a", 0.82, 0.3858, 0.7708]], "relaxed_in": "r²SCAN", "starting_structure": "a calculated one from the Materials Project"}, "values": {"host_band_gap_eV": 4.45, "stable_charges": null, "transition_levels": [{"charges": "0/-1", "above_valence_band_eV": null, "below_conduction_band_eV": null}, {"charges": "-1/-2", "above_valence_band_eV": null, "below_conduction_band_eV": null}]}, "ground_state": {"method": "r²SCAN", "program": "our DFT code", "energy_above_hull_meV_per_atom": 35, "magnetic_order": "none"}, "notes_on_the_results": {"notes": ["Charges from +2 to −2 were calculated, in a supercell of 60 atoms whose images lie 10.1 Å apart. There, at one mean-value k-point, away from Γ, VASP relaxed 41 defect structures with PBEsol, and then, with r²SCAN, the best at each charge that the defect held. A relaxation stops, often at its first step in the second functional, once it is predicted to gain under 4 meV more in the first or 8 meV in the second, and that gain is counted. One that runs out of steps may have up to 50 meV left. The size correction (after Kumagai and Oba) uses a static permittivity of 36 to 136 by axis. Of three sites it is on the one that is lowest at a charge of −2, by 0.16 and 0.23 eV in PBEsol. Its other charges were started only there, and on another site its levels may differ. Of the four sites that Pb has, only three were calculated.", "VASP then ran DD-RSH-CAM on two of the defect's structures and on the perfect cell, with the atoms held. Those are the states that were stable in r²SCAN or might become so, and the hybrid hasn't tested any other charge. The valence-band top is the perfect cell's highest level, moved by r²SCAN's step from its k-point to the true top, and the gap of 4.4 eV is DD-RSH-CAM's by our DFT code. These values leave out spin–orbit coupling, which narrows the ground state's gap by 0.10 eV. DD-RSH-CAM's share of exact exchange falls from 100% at short range to 17% at long range, which is the inverse of the crystal's electronic permittivity, and is half way between at 0.4 Å. Where a band edge is made of d levels whose shell isn't full, DD-RSH-CAM's gap can be far too wide: by 1 to 3 eV in the monoxides from MnO to NiO (Liu et al., 2020, J. Phys.: Condens. Matter 32, 015502). In our tests it is 0.7 eV too wide in TiO₂, whose shell is empty, and in LiCoO₂, whose cobalt has no moment, it is 6.5 eV where HSE06 gives 4.2.", "The study in r²SCAN has these doubts. A hole traps itself beside it by 0.30 eV, and in the perfect crystal by perhaps 0.26 eV, so the defect hardly binds it, and the energy and levels at a charge of −1 aren't counted. The hybrid ran only on its structures, so a level beside a charge of −1 isn't settled here either.", "As the Fermi level rises through the gap, the defect's charge seems to go from 0 to −1, then −2. (0/−1) isn't settled: at a charge of 0, a further hole may well be held like the one before it, but this method can't show by how much. (−1/−2) isn't settled: at a charge of −1, the study in r²SCAN, with self-interaction taken out, traps its hole, and the hybrid binds it less than that study does, and by under 0.6 eV if at all, on a structure from that study. It isn't known whether the defect can turn positive.", "Counting from the valence-band top, the study from r²SCAN's energies, in HSE06's gap of 4.0 eV, has (0/−1) not settled; (−1/−2) at 0.30 eV. That puts (−1/−2) 3.67 eV below HSE06's conduction-band bottom. That study's energy at a charge of −1 isn't plain r²SCAN's, whose self-interaction tends to spread a carrier. The trapped hole's energy is taken from its orbital, as calculated in the same structure without that carrier. Not all of that study's levels are settled.", "At a charge of −2, its 6 nearest O (at first 2.43 to 2.89 Å away) move about 0.2 Å outwards.", "With self-interaction taken out, the study in r²SCAN traps a hole 0.30 eV from the valence-band top, at a charge of −1. Methods can differ by half an eV or more on such a carrier, even on one structure.", "At a charge of +2 and 0 at least one starting structure didn't settle, or rearranged the whole cell, and is left out. At a charge of 0 or above, the vacancy's holes can bond the anions around it in many ways. So further starting structures brought those anions together, or moved one towards the empty site. The most promising new structures, if any, were also relaxed in r²SCAN, and count where it finds them clearly lower. A still lower one isn't ruled out.", "These further numbers aren't settled. A state at a charge of −1 isn't counted, since a carrier is bound less than in r²SCAN with its self-interaction taken out. If it is counted, then by DD-RSH-CAM's own states, at −1 and −2, (−1/−2) lies 0.23 eV above the valence-band top.", "Another form of this crystal is 4 meV per atom lower, so this one may be unstable to a distortion that this supercell can't hold."]}, "run_times": {"this_property": ["Our DFT code, r²SCAN DFPT permittivity and Born charges with their ground state (20 atoms, 32 k-points, further k-points of its own for the field's response): 74 s on 16 vCPUs (AMD EPYC).", "Our DFT code, RPA@r²SCAN dielectric matrix at one q-point with its ground state (20 atoms, 4 k-points, 1,174 empty bands, 150 eV screening cutoff): 74 s on 16 vCPUs (AMD EPYC).", "Our DFT code, DD-RSH-CAM single point (20 atoms, 24 k-points): 2.2 min on 16 vCPUs (AMD EPYC).", "Our DFT code, DD-RSH-CAM's screened stand-in single point with band energies (20 atoms, 24 k-points, bands at 3 k-points): 2.9 min on 16 vCPUs (AMD EPYC).", "Our DFT code, r²SCAN single point (20 atoms, 32 k-points): 38 s on 4 vCPUs (Intel Xeon).", "Our DFT code, HSE06 single point with band energies (20 atoms, 24 k-points, bands at 3 k-points): 2.1 min on 16 vCPUs (AMD EPYC).", "Our DFT code, r²SCAN single point with band energies (20 atoms, 75 k-points, bands at 4 k-points): 14 s on 16 vCPUs (AMD EPYC).", "Our DFT code, r²SCAN DFPT Γ-point phonons, permittivity and Born charges with their ground state (20 atoms, 32 k-points, further k-points of its own for the field's response): 1.8 min on 16 vCPUs (AMD EPYC).", "Our DFT code, r²SCAN DFPT Γ-point phonons with their ground state (20 atoms, 140 k-points): 4.0 min on 16 vCPUs (AMD EPYC).", "pydefect, finite-size charge corrections, 40 runs: 1 to 5 s each on 4 vCPUs (AMD EPYC), summing to 91 s.", "Its runs, timed or not, include those on the perfect crystal, and the semilocal search for the defect's structures."]}}